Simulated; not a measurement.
{"formula": "NdTa7O19", "space_group": "P-6c2", "property": "lattice thermal conductivity", "of": {"temperature_K": 600}, "method": {"name": "the phonons' Boltzmann equation with three-phonon, four-phonon and isotope scattering, and wave-like tunnelling between branches, on forces from r²SCAN", "program": "Our DFT code, phono3py 4.13 and FourPhonon 1.3, with our own scripts for the force constants", "known_error": "In our tests near 300 K, some in PBEsol, crystals that were too anharmonic for this method or had imaginary modes came out at 0.3 to 4 times the measured value."}, "notes": ["An element's sites are numbered in the order in which the structure lists them.", "Wavevectors q are in the reciprocal axes of the conventional cell.", "Our tests of these vibrations against measurement had no crystal with a partly filled 4f shell in the core.", "The values leave out spin–orbit coupling.", "The remaining notes are on the crystal's structure and ground state.", "Nd is calculated as trivalent, with its 4f electrons held in the core, so their moment and levels are left out. Its PAW file is pslibrary's, regenerated with an added f projector that was set by agreement with VASP.", "The gap in r²SCAN is usually too narrow, but the 4f levels that are left out, above all Pr's and Tb's, can really lie inside a wide gap, and make the real one narrower still.", "With spin–orbit coupling a gap in r²SCAN is usually too narrow, so it needn't be nearer the real one than the gap without.", "The ground state's values with spin–orbit coupling are our DFT code's without it, plus the changes that VASP finds in r²SCAN, since our DFT code can't add it with our PAW files that hold 4f electrons in the core."], "caution": "Some of these results are doubtful; see the notes after them.", "values": {"conductivity_W_per_m_K": null}, "structure": {"cell": {"a": 6.232, "c": 19.981}, "sites": [["Nd", "2a", 0, 0, 0], ["Ta", "2c", "1/3", "2/3", 0], ["Ta", "12l", 0.0266, 0.3345, 0.1561], ["O", "4g", 0, 0, 0.1319], ["O", "4h", "1/3", "2/3", 0.1677], ["O", "6k", 0.0431, 0.2896, 0.25], ["O", "12l", 0.0976, 0.3855, 0.057], ["O", "12l", 0.4205, 0.0874, 0.6536]], "relaxed_in": "r²SCAN", "starting_structure": "a measured one from the Crystallography Open Database"}, "ground_state": {"method": "r²SCAN", "program": "our DFT code", "energy_above_hull_meV_per_atom": 0, "magnetic_order_without_4f_moments": "none"}, "notes_on_the_results": {"notes": ["The conductivity isn't settled, since at 600 K the calculated widths of its phonons are on average 12.1% of their frequencies, and we trust this perturbation theory only up to 8%. Without four-phonon scattering, whose calculated rates are unsure once they are so high, the mean width would be 7.8%. The fitted force constants give no imaginary phonon.", "The solution itself came to 1.65 W/(m K), as a mean over directions. That and the figures below may be far off, and count as no values. In our tests, crystals that were too anharmonic mostly came out at 0.4 to 0.9 times their measured conductivities, but CuI at 4 times. The force constants were fitted to the forces in 26 randomly displaced supercells, with Born charges found by perturbation theory in our DFT code with r²SCAN.", "By direction, the solution came to 1.32 W/(m K) in the plane of a and b, and 2.30 along c.", "The heat capacity is 3.05 MJ/(m³ K). In displacements as large as classical thermal motion's, the cubic forces are 17% of the harmonic ones. The strongest bonds set that figure, which says little of a loosely held atom. Over all the modes, most of which carry little heat, the phonons' widths are on average 12.1% of their frequencies, and would be 7.8% without four-phonon scattering. Four-phonon collisions make 22% of the scattering of those that carry the heat.", "Half of the heat is carried by phonons below 38 cm⁻¹, and nine tenths below 295, in a spectrum that reaches 988. Half is carried by free paths of over 8.6 nm, in modes that hold 0.14% of the heat capacity. Half is carried by phonons that are faster than 2.9 km/s, and half by those that live longer than 5.1 ps. These medians follow whichever modes still carry the heat, so more scattering can raise them.", "By frequency, in steps of 50 cm⁻¹ from zero, the shares of the heat are 59, 12, 12, 4, 2, 1, 2, 1, 1 and 1%, with 5% above 500. By branch, counted from the lowest at each wavevector, the first 6 carry 17, 23, 6, 3, 13 and 2%, and the other 156 together 37%.", "These are the 8 modes with the largest shares of the heat on this mesh of 75 wavevectors, each with its number of equivalent wavevectors, its frequency, speed and lifetime, and their joint share: branch 1 at q = (0, 0, 1/3), ×2, 17 cm⁻¹, 2.9 km/s, 82 ps, 15.0%; branch 2 at q = (0, 0, 1/3), ×2, 17 cm⁻¹, 2.9 km/s, 82 ps, 15.0%; branch 5 at q = (0, 0, 1/3), ×2, 38 cm⁻¹, 6.7 km/s, 11 ps, 10.2%; branch 2 at q = (1/5, 0, 0), ×6, 37 cm⁻¹, 2.7 km/s, 5.7 ps, 6.9%; branch 3 at q = (1/5, 0, 1/3), ×12, 44 cm⁻¹, 2.4 km/s, 1.7 ps, 2.8%; branch 4 at q = (0, 0, 1/3), ×2, 32 cm⁻¹, 2.5 km/s, 16 ps, 2.7%; branch 3 at q = (0, 0, 1/3), ×2, 32 cm⁻¹, 2.5 km/s, 16 ps, 2.7%; branch 1 at q = (1/5, 0, 0), ×6, 33 cm⁻¹, 3.4 km/s, 0.68 ps, 1.4%. The modes nearest Γ also stand for the longer waves that the mesh misses, so their shares, and those of the lowest frequencies, depend on the mesh. The four-phonon rates are sampled at random, so the lifetime and share of a mode that is scattered mostly that way can be far off.", "It would be 17% higher without four-phonon scattering, 1% higher with one isotope of each element, and the same by relaxation times, which treat every collision as resisting the flow. Tunnelling between modes gives 61% of it, or 1.0 W/(m K), which is left out of the shares of the heat above. Our own correction for the longest sound waves, which phono3py's mesh samples poorly, has taken 2% off the conductivity. In grains of 100 nm, whose walls scatter every phonon, it is 1.48 W/(m K), or 90% as much. That includes 1.0 W/(m K) of tunnelling, which was calculated again with the walls' scattering added to the modes' widths. Of the heat in those grains, tunnelling aside, half is carried below 63 cm⁻¹ and nine tenths below 369, and the lowest three branches carry 33%. With tunnelling, the conductivity within such a grain is 1.31 W/(m K) along a, 1.31 along b and 1.83 along c. Tunnelling isn't calculated again for the mean values without four-phonon scattering and with one isotope of each element, but is held at 1.0 W/(m K).", "By the fitted force constants, the lowest optical mode at Γ is 41 cm⁻¹, moving the atoms mostly perpendicular to c, with 82% of its kinetic energy on Ta (71% on Ta2 and 11% on Ta1) and 11% on O; and the lowest mode of the waves that double the cell, at A, is 25 cm⁻¹, moving the atoms mostly perpendicular to c, with 77% of its kinetic energy on Ta (67% on Ta2) and 16% on O. Under 40 cm⁻¹ the fit can be off by tens of cm⁻¹, and can hide a weak instability. A mode can be low because its atoms are heavy, so these shares needn't show which atom is held most loosely.", "At 600 K its phonons are strongly damped. Heat then also shifts their frequencies, which is left out, and can change the value by a third or more. The 4f levels of Nd, which scatter phonons and hold heat in a real crystal, are left out.", "A separate calculation of its harmonic spectrum, by frozen waves, found no imaginary mode at its own wavevectors.", "The remaining notes are on the crystal's structure and ground state.", "Learned potentials relaxed some other structures of this formula and put them higher, and DFT didn't calculate them, so one may still be lower.", "The ground state's band edges weren't searched for again with spin–orbit coupling, so its gap with that may be too wide."]}, "run_times": {"this_property": ["Drawing of randomly displaced supercells: 4 s on 4 vCPUs (Intel Xeon).", "Our DFT code, r²SCAN single point, 30 runs: from 17 s (162 atoms, 4 k-points) to 2.9 min (270 atoms, 3 k-points) on 16 vCPUs, summing to 32 min.", "Our DFT code, r²SCAN DFPT permittivity and Born charges with their ground state (54 atoms, 32 k-points, 32-point k-mesh for the field's response in a reduced basis): 4.9 min on 16 vCPUs (AMD EPYC).", "phono3py and FourPhonon, phonon Boltzmann transport with three-phonon scattering and randomly sampled four-phonon processes, after a fit of force constants to given forces (54 atoms, 75 three-phonon q-points): 8.1 min on 16 vCPUs (Intel Xeon).", "Together these used 12 vCPU-hours."]}}